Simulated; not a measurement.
{"what": "The least recoil energy that knocks H off a surface, as in sputtering and in the ion step of plasma atomic layer etching", "surface": "Si₀.₅Ge₀.₅(100)-(2×1), with one H on each dimer atom, then modified (added HF: 6 in the cell, or 4.9 per nm²)", "kick": "It's given to the H atom, along the outward normal.", "series": "Other records change the material, its ending, the modifier, its coverage, the kicked atoms or the angle.", "method": "Born–Oppenheimer molecular dynamics in plane-wave PAW DFT, with r²SCAN in VASP, a cutoff of 400 eV and no dipole correction. It has a shifted 2×2 mesh, Gaussian smearing of 0.08 eV, whose free energy it follows, and the PAW files F, Ge, H and Si.", "search": "The kicked atoms are given one common velocity, and the rest start still, at 0 K. Velocity Verlet moves them on VASP's forces, with no thermostat and a time step that keeps each move under about 0.1 Å. As bonds stretch, the electrons are solved again from spin-polarised starts, and a lower state is taken. A trial near the threshold then goes back to about where that state became the lower. The energy that it still gains is added to the outward motion of the kicked atoms and their ligands. A trial ends once the leading atom has turned back, or has come clear, with whatever it carries, by 2.5 Å more than the covalent radii's sum and at least 4 Å, or by 0.8 Å less once it's over the whole slab and pulled by under 0.2 eV/Å. One that does neither in 1.6 ps or 700 steps, or that nears the slab's next image, counts as not leaving. One that is clear counts as leaving if it has energy to spare. That is its kinetic energy along the normal, less the binding that remains and the numerical drift of the total energy, of which a hot molecule, or one with atoms that weren't kicked, is charged only its rise's share. The binding comes from the slab and the fragment calculated apart, each neutral and as it stands. Kicks are tried until one that takes it off and one that doesn't lie within 6%. That assumes that a stronger kick never does less, which can fail where the atom runs into others or can take them with it. Where that seemed likely, a weaker kick was tried too.", "limits": "This is one site and one direction, and counts only the first flight. What leaves is taken to be neutral, and the electrons stay in their lowest state that was found. Their total spin is free to change, which a real flight may be too quick for, and would then cost more. There are no vibrations, which would spread the threshold, and no spin–orbit coupling, which would lower it for a heavy open-shell atom. It isn't the ion energy at which sputtering begins, since an ion passes on only part of its energy, and that has to be turned outwards.", "check_against_measurements": "Three thresholds in r²SCAN were checked against electron-beam damage. A threshold's largest part is the energy to free an atom, which was checked by 24 elements' cohesive energies, without zero-point or spin–orbit terms. In r²SCAN those are a mean of 0.36 eV (6%) off, and the differences between elements 0.51 eV (25%), of which 94% have the right sign. The three thresholds meet the marks that were set beforehand, and those differences miss theirs, of 20%. Neither check has a surface of this sort, so it's unchecked.", "slab": "F₆Ge₂₈H₃₀Si₂₈, over 122 Å². The slab was cut from the bulk crystal, with 7 atomic layers and an H-capped back. The lowest 2 layers and their H are held. Of the surface before its modification: The alloy is one random arrangement, with each layer half Ge and every dimer Si–Ge, whereas Ge gathers at a real face. The modified layer is the lowest, in r²SCAN+rVV10 in our DFT code, of those that learned potentials proposed after 8,206 trial structures. A plasma leaves a layer that is less ordered, and often thicker. Its lattice is r²SCAN+rVV10's, from our DFT code. Its free atoms were relaxed in r²SCAN in VASP, to a largest force of 0.04 eV/Å.", "threshold_in_r²SCAN": {"eV": 3.77, "between_eV": [3.76, 3.967], "found": "where the spare energy vanishes, by interpolation", "the_H_leaves_just_above_it_as": "H", "ratio_to_the_frozen_removal_energy": 1.1}, "the_kicked_atoms": {"about": "In r²SCAN, before the kick. Bonds are judged by distance, up to 1.25 times the covalent radii's sum, but none is counted between a compound's cations, and only one for an H on a non-metal. Bader's charges scatter by about 0.1 e between like atoms, and divide a bond between the host's own atoms unreliably.", "kicked_mass_Da": 1.0, "depth_of_the_H_under_the_highest_atom_Å": 0.91, "bonds_to_the_rest_Å": {"H–Ge": [1.53]}, "Bader_charges_e": {"the_kicked_H": -0.26, "mean_of_the_atoms_that_hold_it": {"Ge": 0.42}}, "the_slab's_gap_on_these_k_points_eV": 1.93}, "frozen_removal_energy": {"about": "The energy to take the kicked atoms far away with every atom frozen, theirs and the slab's, as single points on the r²SCAN structure. The slab and the free atoms are each neutral, and each the lowest that a few starting spins led to. The other methods start from r²SCAN's electronic states, and only rVV10 has long-range dispersion. Nothing relaxes, so it's more than a desorption energy.", "eV": {"r²SCAN": 3.42, "r²SCAN+rVV10": 3.43, "PBEsol": 3.45, "RPBE": 3.24, "HSE06": 3.4}, "the_methods": "agree that it costs energy", "spread_eV": 0.22, "spread_%_of_r²SCAN's": 6.3, "moments_in_r²SCAN_μB": {"free H": 1, "the slab that is left": 1.0}}, "trials_in_r²SCAN": [{"kick_eV": 3.76, "outcome": "H comes clear, but would fall back", "after_fs": 46, "steps_calculated": 56, "highest_rise_Å": 2.85, "kinetic_energy_along_the_normal_eV": 0.01, "binding_that_remains_eV": 0.02, "spare_eV": 0.0, "gained_by_changes_of_spin_state_eV": 0.04, "drift_of_the_total_energy_%_of_the_kick": -0.2}, {"kick_eV": 3.967, "outcome": "H leaves", "after_fs": 19, "steps_calculated": 37, "highest_rise_Å": 2.62, "kinetic_energy_along_the_normal_eV": 0.24, "binding_that_remains_eV": 0.09, "spare_eV": 0.16, "gained_by_changes_of_spin_state_eV": 0.02, "drift_of_the_total_energy_%_of_the_kick": 0.0}, {"kick_eV": 5.087, "outcome": "H leaves", "after_fs": 12, "steps_calculated": 33, "highest_rise_Å": 2.67, "kinetic_energy_along_the_normal_eV": 1.47, "binding_that_remains_eV": 0.08, "spare_eV": 1.39, "gained_by_changes_of_spin_state_eV": 0.01, "drift_of_the_total_energy_%_of_the_kick": 0.0}], "the_slowest_flight_that_left": {"about": "In r²SCAN, after the kick of 3.967 eV. The rise, the kinetic energy and the pull are along the normal, for the centre of mass of the kicked atoms with any ligands that hung on them, less any that have broken away. Their moment is that within the PAW spheres, which hold only part of it.", "columns": ["fs", "rise_Å", "kinetic_energy_eV", "the_cell's_potential_energy_eV", "pull_back_eV_per_Å", "moment_μB"], "rows": [[2.0, 0.54, 3.33, 0.61, 2.11, 0.0], [4.31, 1.06, 2.06, 1.75, 2.54, 0.0], [7.27, 1.55, 0.99, 2.66, 1.49, 0.26], [11.77, 2.06, 0.47, 3.12, 0.66, 0.34], [17.25, 2.5, 0.27, 3.33, 0.26, 0.37]], "hardest_pull_eV_per_Å": 2.54, "at_a_rise_of_Å": 0.97, "as_H_comes_clear": {"angle_from_the_normal_deg": 49, "kinetic_energy_of_its_sideways_motion_eV": 0.31, "kinetic_energy_of_the_slab_eV": 0.04, "largest_move_of_an_atom_of_the_slab_Å": 0.23}}, "least_energy_of_a_particle_that_could_give_the_kick": {"about": "By the kinematics of one elastic head-on collision, from the r²SCAN threshold. They hold only for one direct hit from behind the atom, as by an electron that has crossed a thin foil, and aren't thresholds for a plasma's ions.", "an_ion_eV": {"He": 5.86, "Ne": 20.8, "Ar": 39.2, "Kr": 80.2, "Xe": 125.0}, "an_electron_keV": 1.73}, "tests_of_the_method": {"The frozen removal energy in r²SCAN on a Γ-centred 3×3 mesh": {"eV": 3.42, "difference_eV": 0.0, "difference_%": 0.0}}, "structure": {"about": "In Å, with atoms counted from 0.", "cell": [[11.067, 0.0, 0.0], [0.0, 11.067, 0.0], [0.0, 0.0, 27.0]], "symbols": ["Si", "Si", "Ge", "Si", "Ge", "Si", "Ge", "Ge", "Ge", "Si", "Ge", "Si", "Si", "Si", "Ge", "Ge", "H", "H", "H", "H", "H", "H", "H", "H", "H", "H", "H", "H", "H", "H", "H", "H", "Si", "Ge", "Ge", "Si", "Ge", "Si", "Si", "Ge", "Si", "Ge", "Si", "Ge", "Si", "Ge", "Ge", "Si", "Ge", "Si", "Si", "Ge", "Si", "Ge", "Ge", "Si", "Si", "Si", "Ge", "Ge", "Ge", "Si", "Si", "Si", "Ge", "Ge", "F", "H", "H", "H", "H", "H", "H", "H", "F", "Si", "Ge", "Si", "Ge", "Si", "H", "H", "H", "H", "F", "H", "F", "F", "F", "Ge", "H", "H"], "positions": [[8.3, 5.533, 2.959], [0.0, 8.3, 2.959], [8.3, 0.0, 2.959], [0.0, 2.767, 2.959], [2.767, 5.533, 2.959], [5.533, 8.3, 2.959], [2.767, 0.0, 2.959], [5.533, 2.767, 2.959], [9.683, 4.15, 4.343], [1.383, 6.917, 4.343], [9.683, 9.683, 4.343], [1.383, 1.383, 4.343], [4.15, 4.15, 4.343], [6.917, 6.917, 4.343], [4.15, 9.683, 4.343], [6.917, 1.383, 4.343], [7.483, 4.721, 2.046], [9.133, 6.326, 2.044], [0.831, 9.102, 2.049], [10.237, 7.505, 2.044], [7.467, 10.225, 2.018], [9.121, 0.841, 2.006], [10.257, 1.954, 2.036], [0.807, 3.582, 2.037], [3.584, 6.371, 2.0], [1.93, 4.685, 2.029], [6.342, 9.119, 2.042], [4.724, 7.488, 2.036], [1.928, 10.234, 2.017], [3.598, 0.842, 2.015], [6.372, 3.599, 2.017], [4.704, 1.916, 2.021], [0.025, 5.561, 5.712], [2.704, 8.313, 5.754], [11.111, 0.018, 5.772], [2.748, 2.788, 5.688], [5.557, 5.492, 5.728], [8.292, 8.259, 5.69], [5.526, 11.065, 5.709], [8.294, 2.786, 5.783], [1.369, 4.166, 7.043], [4.115, 6.878, 7.105], [1.406, 9.712, 7.215], [4.137, 1.379, 7.086], [6.926, 4.161, 7.195], [9.672, 6.912, 7.143], [6.889, 9.627, 7.049], [9.721, 1.422, 7.096], [2.707, 5.505, 8.534], [5.524, 8.211, 8.447], [2.919, 10.975, 8.529], [5.529, 2.751, 8.56], [8.272, 5.532, 8.56], [11.033, 8.373, 8.61], [8.318, 11.074, 8.379], [-0.026, 2.858, 8.384], [6.862, 6.909, 9.844], [4.299, 9.6, 9.85], [6.936, 1.274, 9.923], [9.628, 4.053, 9.879], [1.425, 6.996, 9.981], [3.919, 1.557, 13.635], [5.657, 5.473, 11.26], [6.05, -0.585, 11.128], [8.718, 2.244, 11.226], [5.586, -0.09, 13.412], [3.265, 1.628, 15.076], [5.111, -1.338, 14.167], [8.271, 2.751, 12.611], [6.642, 4.545, 11.871], [3.414, 7.843, 12.496], [10.478, 4.886, 10.851], [0.858, 2.052, 9.262], [6.845, 0.459, 14.094], [4.496, 3.009, 13.332], [9.613, 9.824, 9.917], [7.807, 8.754, 11.07], [8.549, 8.027, 13.19], [2.755, 8.521, 11.286], [-0.77, 11.481, 11.458], [0.604, 6.176, 10.988], [0.617, 11.955, 11.269], [2.153, 11.772, 9.518], [-0.899, 10.938, 12.838], [2.718, 1.32, 12.621], [1.796, 9.6, 11.828], [8.396, 9.099, 14.351], [10.085, 7.621, 13.147], [7.775, 6.729, 13.682], [4.141, 4.164, 9.961], [3.246, 3.267, 10.84], [4.974, 6.221, 12.343]], "held_atoms": [0, 1, 2, 3, 4, 5, 6, 7, 8, 9, 10, 11, 12, 13, 14, 15, 16, 17, 18, 19, 20, 21, 22, 23, 24, 25, 26, 27, 28, 29, 30, 31], "kicked_atoms": [67], "direction_of_the_kick": [0, 0, 1], "moves_of_over_0.2_Å_by_the_end_of_the_trial_at_3.967_eV": {"H 67": [0.39, 1.15, 2.62], "H 73": [0.02, 0.15, -0.17]}}, "run_times": ["r²SCAN relaxation in VASP (92 atoms): 892 s on 32 vCPUs (AMD EPYC).", "single point in VASP (r²SCAN), 7 runs (91 to 92 atoms): 89 to 491 s each on 32 vCPUs (AMD EPYC, Intel Xeon).", "single points of a free atom or molecule in VASP, in several spin states (r²SCAN) (1 atoms): 19 s on 16 vCPUs (Intel Xeon).", "a leg of a r²SCAN trajectory in VASP, 3 runs (92 atoms): 2,371 to 3,726 s each on 32 vCPUs (AMD EPYC).", "single points in VASP (r²SCAN, r²SCAN+rVV10, PBEsol, RPBE), 2 runs (91 to 92 atoms): 174 to 340 s each on 32 vCPUs (AMD EPYC, Intel Xeon).", "single points of a free atom or molecule in VASP, in several spin states (r²SCAN, r²SCAN+rVV10, PBEsol, RPBE) (1 atoms): 44 s on 16 vCPUs (Intel Xeon).", "r²SCAN single point in VASP, with Bader's charges by critic2 (92 atoms): 140 s on 32 vCPUs (AMD EPYC).", "single points in VASP (r²SCAN, HSE06), 2 runs (91 to 92 atoms): 974 to 2,597 s each on 32 vCPUs (AMD EPYC, Intel Xeon).", "single points of a free atom or molecule in VASP, in several spin states (r²SCAN, HSE06) (1 atoms): 64 s on 16 vCPUs (AMD EPYC)."]}